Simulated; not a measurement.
{"formula": "CoGa2S4", "space_group": "I-4", "property": "vacancy", "of": {"defect": "Ga vacancy", "site": ["Ga", "2c", 0, 0.5, 0.25], "charge": 0}, "method": {"name": "r²SCAN supercell, relaxed in a fixed cell", "program": "dft", "known_error": "In 25 pure metals the vacancy's energy was 0.3 eV from the measured one on average and up to 1.1 eV off, and five vacancies other than O's in compounds with a gap were 0.2 to 1.1 eV too low; no alloy or metallic compound was checked, and of magnetic compounds only two oxides, whose O vacancies were 0.3 and 0.9 eV too high."}, "notes": ["It is in an antiferromagnetic supercell of 70 atoms that repeats every 11.7 Å.", "In the compound the chemical potential of Ga is at most its element's, and wherever it is lower, the vacancy costs less by as much.", "Only the neutral defect was calculated, though in a crystal with a gap a charged one may cost less.", "An element's sites are numbered in the order in which the structure lists them.", "The remaining notes are on the crystal's structure and ground state.", "r²SCAN can choose the wrong magnetic order, or give one to a crystal that really has none."], "caution": "The crystal's structure or ground state is in some doubt; see the notes after the results.", "structure": {"cell": {"a": 5.275, "c": 10.401}, "sites": [["Co", "2a", 0, 0, 0], ["Ga", "2b", 0, 0, 0.5], ["Ga", "2c", 0, 0.5, 0.25], ["S", "8g", 0.2452, 0.2546, 0.872]], "relaxed_in": "r²SCAN", "starting_structure": "a calculated one from the Materials Project"}, "values": {"formation_energy_with_its_atom_put_in_its_element_eV": 4.14, "the_same_with_no_atom_moved_eV": 5.22, "element_as": "α-Ga (space group Cmce)", "change_of_net_moment_muB": 1.0}, "ground_state": {"method": "r²SCAN", "program": "dft", "energy_above_hull_meV_per_atom": 0, "magnetic_order": "antiferromagnetic"}, "notes_on_the_results": {"notes": ["Of the sites that DFT relaxed, the cheapest is Ga2.", "Relaxing moves the nearest atoms: 4 S by 0.24 to 0.48 Å inwards. The distances that shorten by 0.4 Å or more, to under 3.6 Å, are 1 S–S from 3.80 to 2.15 Å, 1 S–S from 3.80 to 3.01 Å and 2 Ga–S from 4.41 to 3.59 Å.", "The crystal's gap in r²SCAN is 1.60 eV, and the vacancy leaves 1.0 electrons in it, about 0.3 eV above the valence band, and 1.0 empty states in it, about 1.1 eV above the valence band.", "A learned potential (PET-OMat) gave DFT its first guesses. It also pushed the atoms around this vacancy to look for other minima, and the lowest that it reached in that way led DFT to the same energy as another starting structure. From the undistorted crystal, DFT reached the same energy. Six further starting structures for DFT had a new bond between two of the vacancy's anions, or one anion moved into the empty site. Those gave no clearly lower form. Also relaxed: Ga1 from its first guess, 0.96 eV higher (its largest move is S's 0.19 Å); Ga1 from a starting structure with bonded anions, 1.25 eV higher (its largest move is S's 1.09 Å and its shortest new contact is S–S at 2.21 Å); Ga1 from a starting structure with an anion in the empty site, 1.71 eV higher (its largest move is S's 1.58 Å, its shortest new contact is S–S at 2.11 Å and its highest filled level lies about 0.4 eV above the valence band).", "The remaining notes are on the crystal's structure and ground state.", "Without a U, the gap in r²SCAN of a compound with moments on an open d shell can be several times too narrow."]}, "run_times": {"this_property": ["The learned potential PET-OMat, relaxations of a supercell with a vacancy (69 atoms, 2 defect positions): 45 s on 16 vCPUs (Intel Xeon).", "r²SCAN relaxation in a fixed cell, 11 runs (8 k-points, spin-polarised): from 68 s (70 atoms, 4 steps) to 3.6 min (69 atoms, 11 steps) on 16 vCPUs (AMD EPYC), summing to 31 min.", "r²SCAN single point, 9 runs (spin-polarised): from 11 s (14 atoms, 40 k-points) to 1.7 min (69 atoms, 18 k-points) on 16 vCPUs, summing to 8.0 min.", "Together these used 11 vCPU-hours.", "Its runs, timed or not, include those on the perfect crystal, but not any shared ones behind its element's energy."]}}